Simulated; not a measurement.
{"material": "amorphous SiO₂/largely crystalline HfO₂ with an oxide layer of 75% Ge and 25% Gd", "family": "dipole layers between amorphous silica and largely crystalline hafnia", "design": {"dopant": "Gd", "codopant": "Ge", "share": 75}, "added_cations_1e14_per_cm2": {"Gd": 1.81, "Ge": 5.44}, "method": "Learned potentials made this structure. NEP89 quenched the two films, and PET-MAD relaxed them, and then, with every mass set to 25 u, melted the middle of the stack at 5000 K, held it at 3200 K for 4.5 ps, cooled it to 1400 K in 9 ps and then to 100 K, and relaxed it. r²SCAN in VASP at 420 eV (PAW, Γ point, dipole correction) then relaxed it for up to 12 steps, towards 0.12 eV/Å. Atoms tagged 0 stayed where the potentials put them, and those tagged 2 moved as one body. A threshold shift is the vacuum step of a blank, which is the same stack with a layer of HfO₂, less this stack's. The learned potential is poor for open 4f shells, so it melted Y in place of Gd, and only the DFT relaxation tells the two apart. There Gd is trivalent, with its 4f electrons held in the core, so their levels are left out of the gap. Our DFT code has no PAW file of Eu, Gd or Yb with 4f in the core, so VASP calculated these cells. The undoped ones are our DFT code's.", "check_against_measurements": "This method missed its check: for six elements, differences between mean shifts were 0.32 V off, where 0.25 was allowed and predicting no change gives 0.44. That supports a large change's direction, and not its size. The other quantities are unchecked. Measured with Gd alone, in other stacks: about −0.35 V from a cap of unknown dose, though +0.11 V without the gate's silicon overlayer (Caraveo-Frescas et al., Applied Physics Letters, 2012). No measured shift was compared for Ge.", "limits": "There is no silicon channel, gate metal or fixed charge, and the layer was put at the interface by hand. The potentials have no explicit long-range electrostatics. PET-MAD's energies favour large dipoles more than r²SCAN's do, so it probably exaggerates differences between layers. The slab's free faces can set its gap. The melt's height is fixed by an assumed volume for each oxide, which the added thickness mostly repeats.", "note": "This is one small glass. Its step scatters from glass to glass by 0.6 to 1.2 V, depending on the layer, so only the mean of many is a prediction. A state's shares are of its weight inside VASP's PAW spheres, and another division would give other shares.", "zero_of_the_shifts": "The blank only adds HfO₂ to HfO₂, which should shift nothing, yet its vacuum step lies 0.26 ± 0.05 V from that of the stack with no layer, for an unknown cause. So the zero of these shifts is unsure by about that much, and those from the blank were mostly more negative than the measured ones. This layer's mean shift is negative from the blank and positive from the stack with no layer, so the calculation doesn't show which way it moves a threshold.", "threshold_shift_of_all_cells_V": {"mean": -0.176, "standard_error": 0.08, "cells": 125, "mean_from_the_stack_with_no_layer": 0.092}, "r2SCAN": {"vacuum_step_hafnia_less_silica_eV": -1.298, "slab_gap_eV": 3.779, "highest_filled_state_shares": {"Si": 0.0, "O": 0.95, "Hf": 0.02, "Gd": 0.03, "Ge": 0.0}, "lowest_empty_state_shares": {"Si": 0.0, "O": 0.47, "Hf": 0.13, "Gd": 0.01, "Ge": 0.39}, "threshold_shift_V": 0.031, "largest_force_left_eV_per_angstrom": 0.648, "dopants": {"Gd": {"effective_coordination_number": 6.23, "oxygen_bond_angstrom": 2.375, "share_of_its_oxygens_on_Si": 0.46, "share_of_its_oxygens_on_Hf": 0.69}, "Ge": {"effective_coordination_number": 4.46, "oxygen_bond_angstrom": 1.814, "share_of_its_oxygens_on_Si": 0.26, "share_of_its_oxygens_on_Hf": 0.65}}, "Si_O_Si_bridges": 39, "oxygens_on_one_Si": 18, "O_O_bonds": 0}, "structure_from_the_learned_potentials": {"cell_angstrom": [10.5, 10.5, 29.0], "elements": "Si O Si O O O O O O Si O O Si O O O Si O O O Si O O O Si O O O O O Si O Si Si Si Si Si Si O O O O O Si Si O O O Si O O Si O Si Si O O Si O Si O O O O Si O O O O O Si O O O O Hf O O O O Hf O O Hf O Hf Hf O O O O O Hf O Hf O Hf O Hf Hf Hf O Hf O Hf O Hf O Hf O O Hf O O Hf O Hf O O O O O O Hf Hf Hf Hf O O O O Hf O O O O O O O O O Hf O O O O O O O Gd O O O O O O Ge O O O Ge Gd Ge Ge Ge Ge O", "tags": "11010110011110111000000011111010111100011100100100101001100110111001000112222112122212121111211211121212221122211211221112111221122222221111221211111111111111111111111", "positions_angstrom": [[3.21, 5.517, 16.602], [2.674, 3.138, 13.864], [9.562, 9.841, 6.49], [8.956, 5.019, 10.327], [8.583, 8.67, 5.882], [4.962, 1.649, 14.148], [0.391, 7.008, 13.987], [3.155, 3.699, 8.045], [9.185, 4.072, 5.785], [5.025, 4.307, 10.764], [3.779, 10.19, 10.082], [9.66, 0.611, 11.447], [7.585, 8.506, 9.64], [2.905, 9.26, 7.778], [2.549, 7.9, 10.27], [5.56, 3.276, 9.643], [2.541, 9.341, 9.428], [1.441, 1.63, 7.481], [7.373, 2.01, 5.965], [2.531, 6.176, 7.495], [7.741, 3.559, 6.416], [5.068, 5.57, 7.775], [2.299, 7.861, 5.554], [6.284, 1.317, 8.236], [0.561, 8.545, 13.38], [1.04, 3.125, 9.73], [9.026, 9.222, 9.751], [8.616, 6.663, 15.47], [5.655, 0.188, 12.09], [8.574, 0.166, 7.507], [5.088, 9.724, 10.959], [7.752, 3.458, 8.072], [3.06, 7.783, 11.82], [6.891, 2.553, 9.144], [8.82, 1.963, 11.723], [8.151, 2.074, 14.801], [7.122, 0.737, 6.98], [2.515, 6.272, 5.877], [0.587, 4.054, 7.501], [1.049, 5.34, 11.497], [8.009, 2.002, 13.161], [3.893, 5.243, 9.968], [2.121, 0.061, 5.577], [1.067, 1.28, 5.912], [7.828, 5.801, 11.22], [4.037, 5.784, 5.401], [10.129, 0.573, 5.578], [1.07, 9.949, 9.865], [3.575, 5.255, 8.329], [0.416, 9.106, 7.002], [9.921, 3.132, 11.952], [7.108, 8.424, 6.581], [6.358, 5.104, 11.267], [5.492, 5.781, 6.214], [1.964, 9.177, 6.452], [6.316, 9.436, 9.964], [4.578, 8.389, 11.791], [1.657, 3.068, 8.217], [7.347, 8.009, 8.14], [4.251, 3.006, 13.59], [7.56, 7.254, 10.613], [6.373, 9.893, 6.422], [3.331, 6.451, 12.732], [4.444, 3.435, 11.995], [10.182, 9.753, 10.737], [0.985, 2.749, 5.203], [1.237, 5.369, 5.329], [7.833, 2.182, 10.434], [6.233, 7.219, 5.948], [6.572, 4.59, 5.888], [0.334, 4.105, 5.9], [7.384, 8.804, 13.707], [4.134, 6.974, 19.981], [2.376, 8.239, 21.977], [0.613, 3.305, 23.792], [4.124, 7.125, 22.263], [5.87, 5.718, 21.778], [0.181, 9.362, 19.298], [2.63, 6.08, 15.19], [7.629, 0.498, 23.729], [5.762, 0.214, 19.653], [4.12, 3.309, 23.79], [0.619, 0.496, 23.735], [4.118, 1.874, 22.265], [8.49, 9.076, 17.256], [0.624, 7.122, 22.27], [7.599, 2.798, 18.433], [7.616, 3.308, 23.788], [8.947, 1.338, 17.919], [7.579, 1.571, 20.112], [7.638, 9.476, 19.662], [7.577, 4.27, 19.952], [9.367, 4.458, 23.365], [7.574, 0.593, 15.249], [4.296, 2.805, 18.385], [2.363, 0.462, 21.78], [9.234, 0.268, 19.653], [9.398, 6.998, 18.57], [5.961, 10.376, 14.009], [2.366, 4.457, 23.365], [6.021, 4.796, 15.905], [5.868, 2.99, 21.97], [2.278, 5.252, 19.785], [4.117, 5.749, 23.731], [0.614, 1.872, 22.263], [4.131, 8.557, 23.792], [4.325, 7.127, 14.465], [0.493, 1.355, 20.021], [5.87, 4.459, 23.359], [7.624, 8.558, 23.79], [5.875, 8.242, 21.968], [6.032, 5.567, 19.553], [0.916, 6.851, 19.999], [9.368, 5.718, 21.784], [9.375, 5.266, 19.665], [4.598, 6.396, 16.482], [9.378, 9.71, 23.361], [9.378, 8.24, 21.976], [6.062, 4.099, 17.912], [2.136, 8.672, 12.892], [7.531, 6.902, 20.193], [0.629, 8.554, 23.797], [0.624, 4.235, 19.738], [9.553, 10.33, 16.132], [1.822, 0.301, 18.958], [7.62, 1.874, 22.259], [5.877, 9.707, 23.36], [2.441, 2.068, 18.124], [3.724, 10.029, 19.719], [5.872, 0.465, 21.778], [7.616, 5.75, 23.737], [7.624, 7.125, 22.264], [4.121, 0.498, 23.733], [2.366, 2.986, 21.98], [9.373, 0.464, 21.773], [2.361, 5.714, 21.782], [5.545, 8.929, 18.466], [3.817, 4.016, 16.701], [4.139, 4.434, 19.604], [6.222, 6.429, 14.55], [0.618, 5.747, 23.742], [2.376, 9.707, 23.365], [0.527, 7.693, 16.699], [9.367, 2.992, 21.972], [4.429, 1.819, 20.145], [6.786, 6.575, 17.928], [2.335, 8.6, 18.262], [8.333, 6.055, 12.759], [2.247, 5.787, 17.857], [0.31, 2.82, 17.086], [9.187, 4.008, 18.014], [0.344, 4.779, 15.656], [9.686, 1.898, 15.375], [10.3, 8.675, 11.953], [4.676, 9.007, 14.689], [10.463, 9.532, 14.517], [7.753, 7.16, 13.999], [0.7, 0.393, 17.199], [7.419, 3.309, 15.59], [5.002, 4.253, 14.378], [0.025, 4.236, 10.713], [1.592, 4.922, 13.516], [7.738, 7.986, 18.521], [10.354, 6.462, 15.629], [0.594, 7.821, 18.483], [3.946, 8.427, 18.982], [5.886, 1.498, 18.066]]}, "structure_after_r2SCAN": {"cell_angstrom": [10.5, 10.5, 29.0], "elements": "Si O Si O O O O O O Si O O Si O O O Si O O O Si O O O Si O O O O O Si O Si Si Si Si Si Si O O O O O Si Si O O O Si O O Si O Si Si O O Si O Si O O O O Si O O O O O Si O O O O Hf O O O O Hf O O Hf O Hf Hf O O O O O Hf O Hf O Hf O Hf Hf Hf O Hf O Hf O Hf O Hf O O Hf O O Hf O Hf O O O O O O Hf Hf Hf Hf O O O O Hf O O O O O O O O O Hf O O O O O O O Gd O O O O O O Ge O O O Ge Gd Ge Ge Ge Ge O", "tags": "11010110011110111000000011111010111100011100100100101001100110111001000112222112122212121111211211121212221122211211221112111221122222221111221211111111111111111111111", "positions_angstrom": [[3.128, 5.633, 16.286], [2.844, 3.229, 13.918], [9.562, 9.841, 6.49], [9.014, 5.124, 10.054], [8.583, 8.67, 5.882], [5.121, 1.739, 14.174], [0.278, 7.055, 13.691], [3.155, 3.699, 8.045], [9.185, 4.072, 5.785], [5.082, 4.357, 10.747], [3.845, 10.237, 10.045], [9.822, 0.743, 11.321], [7.663, 8.622, 9.586], [2.905, 9.26, 7.778], [2.627, 7.926, 10.142], [5.54, 3.222, 9.69], [2.607, 9.401, 9.388], [1.441, 1.63, 7.481], [7.373, 2.01, 5.965], [2.531, 6.176, 7.495], [7.741, 3.559, 6.416], [5.068, 5.57, 7.775], [2.299, 7.861, 5.554], [6.284, 1.317, 8.236], [0.69, 8.56, 13.152], [1.058, 3.111, 9.72], [9.1, 9.346, 9.638], [8.517, 6.455, 15.127], [5.643, 0.263, 12.067], [8.574, 0.166, 7.507], [5.159, 9.788, 10.91], [7.752, 3.458, 8.072], [3.196, 7.712, 11.643], [6.878, 2.557, 9.127], [8.932, 2.064, 11.581], [8.403, 2.144, 14.575], [7.122, 0.737, 6.98], [2.515, 6.272, 5.877], [0.587, 4.054, 7.501], [1.121, 5.478, 11.246], [8.089, 2.11, 12.975], [3.902, 5.238, 9.961], [2.121, 0.061, 5.577], [1.067, 1.28, 5.912], [7.907, 5.87, 10.99], [4.037, 5.784, 5.401], [10.129, 0.573, 5.578], [1.168, 10.068, 9.752], [3.575, 5.255, 8.329], [0.416, 9.106, 7.002], [9.948, 3.315, 11.818], [7.108, 8.424, 6.581], [6.435, 5.215, 11.001], [5.492, 5.781, 6.214], [1.964, 9.177, 6.452], [6.418, 9.567, 9.94], [4.694, 8.39, 11.665], [1.657, 3.068, 8.217], [7.347, 8.009, 8.14], [4.441, 3.148, 13.705], [7.686, 7.404, 10.603], [6.373, 9.893, 6.422], [3.51, 6.368, 12.499], [4.655, 3.624, 12.121], [10.28, 9.873, 10.596], [0.985, 2.749, 5.203], [1.237, 5.369, 5.329], [7.899, 2.206, 10.34], [6.233, 7.219, 5.948], [6.572, 4.59, 5.888], [0.334, 4.105, 5.9], [7.592, 8.938, 13.473], [4.346, 6.897, 19.344], [2.547, 8.164, 21.326], [0.784, 3.23, 23.141], [4.296, 7.05, 21.612], [6.042, 5.643, 21.127], [0.454, 9.226, 18.985], [2.652, 6.217, 14.861], [7.8, 0.423, 23.078], [6.068, 0.158, 19.042], [4.292, 3.234, 23.139], [0.791, 0.421, 23.083], [4.29, 1.799, 21.614], [8.599, 9.002, 16.736], [0.796, 7.047, 21.619], [7.736, 2.769, 17.791], [7.788, 3.233, 23.137], [8.976, 1.262, 17.341], [7.765, 1.538, 19.5], [7.87, 9.479, 19.128], [7.737, 4.252, 19.311], [9.538, 4.383, 22.714], [7.769, 0.682, 15.01], [4.409, 2.71, 17.829], [2.534, 0.386, 21.129], [9.516, 0.216, 18.983], [9.588, 6.878, 17.98], [6.079, 10.492, 13.947], [2.538, 4.382, 22.714], [6.639, 5.159, 15.632], [6.04, 2.914, 21.319], [2.493, 5.185, 19.149], [4.289, 5.674, 23.08], [0.786, 1.796, 21.612], [4.302, 8.482, 23.141], [4.368, 7.236, 14.243], [0.688, 1.375, 19.491], [6.041, 4.384, 22.708], [7.796, 8.483, 23.138], [6.047, 8.166, 21.317], [6.152, 5.452, 18.988], [1.002, 6.703, 19.519], [9.539, 5.643, 21.133], [9.612, 5.168, 19.038], [4.622, 6.34, 16.229], [9.549, 9.635, 22.71], [9.55, 8.164, 21.325], [6.07, 4.061, 17.334], [2.302, 8.531, 12.79], [7.593, 6.908, 19.53], [0.801, 8.479, 23.146], [0.896, 4.119, 18.939], [9.717, 10.353, 15.775], [2.14, 0.156, 18.722], [7.791, 1.799, 21.608], [6.049, 9.632, 22.709], [2.767, 1.634, 17.554], [4.132, 9.852, 19.261], [6.044, 0.39, 21.127], [7.787, 5.675, 23.086], [7.796, 7.05, 21.613], [4.293, 0.423, 23.082], [2.537, 2.911, 21.329], [9.545, 0.389, 21.122], [2.532, 5.638, 21.131], [5.894, 8.809, 17.825], [3.008, 4.091, 16.817], [4.323, 4.33, 19.141], [6.235, 6.582, 14.098], [0.79, 5.672, 23.091], [2.548, 9.632, 22.714], [0.545, 7.878, 16.205], [9.538, 2.917, 21.32], [4.572, 1.732, 19.542], [6.982, 6.41, 17.285], [2.573, 8.72, 17.772], [8.42, 6.007, 12.538], [2.225, 6.328, 17.479], [0.746, 2.805, 16.758], [9.371, 3.912, 17.482], [0.433, 4.878, 15.356], [9.967, 1.924, 14.99], [10.473, 8.737, 11.719], [4.845, 9.082, 14.586], [10.699, 9.668, 14.184], [7.832, 7.264, 13.623], [0.691, 0.305, 17.047], [7.734, 3.39, 15.401], [5.163, 4.3, 14.635], [0.061, 4.366, 10.529], [1.642, 4.907, 13.286], [7.838, 7.94, 17.98], [10.311, 6.507, 15.35], [0.863, 7.75, 17.986], [4.248, 8.349, 18.322], [6.023, 1.459, 17.477]]}, "run_times": ["melt and quench of 2 cells with the learned potential PET-MAD, 64 runs (167 atoms): 2,115 to 6,260 s each on 4 vCPUs (AMD EPYC, Intel Xeon).", "r²SCAN relaxation in VASP, 127 runs (167 atoms): 898 to 16,058 s each on 16 vCPUs (AMD EPYC, Intel Xeon).", "HSE06 single point in VASP, 4 runs (167 atoms): 1,691 to 2,529 s each on 16 vCPUs (AMD EPYC).", "r²SCAN relaxation in VASP, with no result as it passed its time limit: 24,004 s on 16 vCPUs (AMD EPYC)."]}